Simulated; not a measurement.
{"formula": "RbFeF4", "space_group": "P4/mmm", "property": "magnetic ground state among collinear orders", "method": {"name": "r²SCAN+U (U = 2.5 eV on Fe)", "program": "dft", "known_error": "On oxides and halides with a U in our tests, it told rightly whether a magnet has a net moment or is an antiferromagnet in 158 of 184, missed measured ordered moments by 0.3 μB on average, and gave an order to 10 of 11 that really have none. Its competing phases and elements may have used any of our builds. Put on one zero, their energies agreed within 0.13 meV per atom in nine of ten, but about one magnetic run in fifty ended in another state."}, "notes": ["The moments are spins alone, and a site's is that within a sphere whose radius is about 0.4 of its atom's shortest bond.", "A label such as F2 counts that element's sites, in the structure's order.", "A real form can lie above another if it is made at high pressure or temperature. DFT can also misrank two forms, as r²SCAN puts rutile above anatase, and hcp Co above bcc.", "In our tests on five chlorides and bromides, the gap in r²SCAN with a U was up to 1.5 eV too narrow. We have tested no fluoride, whose gap may be several eV too narrow."], "caution": "Some of these results are doubtful; see the notes after them.", "values": {"magnetic_order": "antiferromagnetic", "kind_of_order_is_decided_in_this_method": true, "net_moment_μB_per_formula_unit": 0.0, "site_moments_μB": {"Fe": [4.03, -4.03], "F2": [0.11, -0.11]}, "list_of_orders": [{"order": "the ground state's order (spins opposed in all of the Fe–Fe pairs at 3.90 Å and all at 6.43 Å)", "energy_meV_per_magnetic_atom": -115}, {"order": "spins opposed in all of the Fe–Fe pairs at 3.90 Å and none at 6.43 Å", "energy_meV_per_magnetic_atom": -114}, {"order": "spins opposed in half of the Fe–Fe pairs at 3.90 Å and all at 6.43 Å", "energy_meV_per_magnetic_atom": -59}, {"order": "spins opposed in half of the Fe–Fe pairs at 3.90 Å and none at 6.43 Å", "energy_meV_per_magnetic_atom": -58}, {"order": "parallel spins", "energy_meV_per_magnetic_atom": 0}]}, "structure": {"cell": {"a": 3.888, "c": 6.427}, "sites": [["Rb", "1a", 0, 0, 0], ["Fe", "1d", 0.5, 0.5, 0.5], ["F", "2e", 0, 0.5, 0.5], ["F", "2h", 0.5, 0.5, 0.2058]], "relaxed_in": "r²SCAN+U (U = 2.5 eV on Fe)", "starting_structure": "a calculated one from the Materials Project"}, "ground_state": {"method": "r²SCAN+U", "program": "dft", "energy_above_hull_meV_per_atom": 18}, "notes_on_the_results": {"notes": ["By their coarse meshes of k-points, the list's energies can be several meV off.", "The crystal lies 18 meV per atom above another structure of this formula, a measured one (COD 1000439) in space group Pbcm.", "Spins are opposed in all of the Fe–Fe pairs at 3.89 Å and in none at 5.50 Å. The spins form alternating (111) layers, 2.5 Å apart. The pairs that F bridges at over 140° are Fe–F–Fe at 3.89 Å (180°), all opposed.", "This is the lowest state found from seven collinear starts. The list's distances and energies, per Fe, are from rougher runs with fewer k-points, on the structure relaxed from parallel spins. With the two compared states relaxed and with the full k-points, this state lies 116 meV per Fe below parallel spins. The list leaves out further states, from −1.2 up."]}}